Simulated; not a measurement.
{"film": "amorphous Ga₂O₃", "guest": "Ru", "method": "Plane-wave PAW DFT in our DFT code, at Γ, in fixed periodic cells with one added atom of the guest. Many starts were proposed by a learned potential, and r²SCAN found every structure here, with a cutoff of 330 eV, coarse grids and a held total spin. Energies are single points at those structures, with a free spin and the program's search for lower electronic states, in r²SCAN, r²SCAN+rVV10 and PBEsol at 570 eV, and in HSE06 and DD-PBE0 at 510 eV. (The cutoffs are smooth, and the program's warnings quote their upper ends, 10% higher.) Another method may prefer another site, spin or path than r²SCAN's. DD-PBE0 is PBE0 with 1/ε∞ of exact exchange, here 0.29. A full shell with a wide gap was tested for a magnetic state only in r²SCAN. There is no spin–orbit coupling, and no thermal or zero-point term. A cell's highest filled and lowest empty Kohn–Sham levels are given where they lie at the guest, shifted for its images, which can put them outside the gap.", "cells": "The film is modelled by 6 periodic cells, with no surface, which were chosen from 8 for a low energy and a wide gap. First the learned potential PET-MAD-S 1.6 quenched them from the melt at a median rate of about 50 K/ps, with springs to keep hot anions from pairing. r²SCAN, in an earlier build of our DFT code, then aged each by keeping whichever of over 100 local disturbances lowered it, and r²SCAN+rVV10 relaxed it to zero stress. This record uses 2 of them.", "check_against_measurements": "We found no measured energy of solution or charge level to check these against. Ten ions' bonds in silica, two silicate glasses and As₂Se₃ were a mean of 3.7% from those in X-ray absorption, and mostly too long, which missed our mark of 3%. The measured ions have compensating charges nearby, which these lack, and six are in a glass of another composition.", "known_errors": "Cells scatter by a median 0.14 eV, and in 10 trials another seed's first search moved the stablest energy by a mean of 0.15 eV (each about 6% of a typical one), and at worst by 0.65 eV. In cells four times as large, 9 energies at charge +1 moved by a mean of 0.02 eV (about 1%), 16 at +2 by 0.10 eV (2%), and 10 at higher charges by 0.25 eV (5%), and at worst by 0.53 eV. About a tenth of charged sites have a potential that is centred away from the guest, and can be further off. VASP's r²SCAN, at the same structures, differed from 21 energies of solution by a mean of 0.04 eV (1.5%). A search twice as hard found a site over 0.1 eV lower for 16 of 81 charges, and ended that much higher for 3. Real films have rarer and deeper sites, and other defects, than a few small cells do, and their density may differ.", "film_alone": {"atoms_in_a_cell": {"Ga": 42, "O": 63}, "density_g_per_cm3": 5.33, "r²SCAN_permittivity_at_Γ_as_a_median_of_three_cells": {"static": 11.27, "optical": 3.47}, "gap_at_Γ_eV": {"r²SCAN": 2.6, "r²SCAN+rVV10": 2.55, "PBEsol": 1.95, "HSE06": 3.78, "DD-PBE0": 4.93}}, "definitions": "An energy of solution is that of moving one atom from its own crystal (hcp Ru, relaxed in each semilocal method on a dense mesh), or from the vacuum, to the lowest site found in a cell. Any electrons go to or from the middle of that method's gap. A real contact sets another Fermi level, and each eV higher adds the charge × 1 eV, so a negative energy needn't mean that the metal dissolves. A charge is the whole cell's, and needn't be the guest's oxidation state. Its images are corrected by Kumagai and Oba's scheme. Charges from −1 to +4 were tried. A learned potential relaxed over 100 starts in a cell, in its voids and its bonds, and at each charge r²SCAN relaxed the lowest few and some others. In cell 1 r²SCAN also started from low sites found there for Mn, Au and In. In cell 2 r²SCAN also started from low sites found there for Co, Al and Au. The guest replaces no atom, so a slow reaction with the film could end lower. A charge has values only if r²SCAN leaves no loose electron, hole or spin in the film in at least half of the cells, though the film's own bonds may take up or give a pair of electrons. A level under 0 or over the gap lies in a band. Two of the film's atoms count as bonded up to 0.33 Å over their covalent radii's sum, unless both are Si, Ge, B or P and they share two or more N, O or C neighbours. A bond is listed as broken or made only if their distance also changes by over 0.5 Å, and a metal's contacts with metals, Si or Ge aren't listed.", "references'_moments_μB": {"the_free_atom": 4.0}, "methods_agree_on": {"the_sign_from_its_crystal": false, "the_sign_from_the_free_atom": true}, "doubts": ["Some of these results are doubtful; see the notes after them."], "notes_on_the_results": {"doubts": ["At charge −1 in cell 2, in r²SCAN, r²SCAN+rVV10, PBEsol, HSE06 and DD-PBE0, an electron lies in the film, away from the guest.", "At charge −1 in cell 2, the program questions the state or energy in HSE06 and DD-PBE0 (gap_may_close).", "At charge −1, the cells' sites rank quite differently in PBEsol than in r²SCAN, so the mean there is probably too high, and its levels unsure.", "At charge +1 in cell 2, the charge may only just stay at the guest, as it didn't in the search's first look, which can have been at another site.", "At charge +2 in cell 1, in r²SCAN, r²SCAN+rVV10, PBEsol, HSE06 and DD-PBE0, an electron lies in the film, away from the guest.", "At charge +2 in cell 1, the state in r²SCAN, r²SCAN+rVV10, PBEsol, HSE06 and DD-PBE0 has a moment of about 0 μB, but the structure was found with 2.", "At charge +2 in cell 1, the program questions the state or energy in HSE06 and DD-PBE0 (gap_may_close)."]}, "run_times": ["the guest's starting places, by geometry alone, 2 runs: 7 to 8 s each on 4 vCPUs (AMD EPYC).", "relaxations with a learned potential, and not DFT, 24 runs (106 atoms): 4 to 22 s each on one shared H100.", "relaxations at each charge, in r²SCAN at the searches' cutoff, in our DFT code, 2 runs (106 atoms): 247 to 331 s each on one H200.", "relaxations at each charge, in r²SCAN at the searches' cutoff, in our DFT code, 13 runs (106 atoms): 607 to 3,774 s each on 4 vCPUs (AMD EPYC, AMD EPYC 9755).", "single points in r²SCAN, then r²SCAN+rVV10, then PBEsol, with the search for lower states, in our DFT code, 14 runs (105 to 106 atoms): 54 to 892 s each on 8 vCPUs (AMD EPYC, AMD EPYC 9755, Intel Xeon).", "single points in HSE06, then DD-PBE0, with the search for lower states, in our DFT code, 8 runs (105 to 106 atoms): 13 to 55 s each on one H200.", "relaxations of the film with the guest taken out, in r²SCAN at the searches' cutoff, in our DFT code, 3 runs (105 atoms): 355 to 612 s each on 4 vCPUs (AMD EPYC, AMD EPYC 9755).", "single points in r²SCAN, with the search for lower states, in our DFT code, 3 runs (105 atoms): 95 to 253 s each on 8 vCPUs (AMD EPYC, AMD EPYC 9755).", "single points in HSE06, then DD-PBE0, with the search for lower states, in our DFT code, 5 runs (106 atoms): 1,256 to 1,833 s each on 16 vCPUs (Intel Xeon, Intel Xeon 6975P-C, Intel Xeon Platinum 8488C).", "single points in HSE06, then DD-PBE0, with the search for lower states, in our DFT code (106 atoms): 39 s on one H100.", "the free atom in r²SCAN, in our DFT code (1 atoms): 29 s on 8 vCPUs (AMD EPYC).", "the free atom in r²SCAN+rVV10, in our DFT code (1 atoms): 34 s on 8 vCPUs (AMD EPYC).", "the free atom in PBEsol, in our DFT code (1 atoms): 9 s on 8 vCPUs (AMD EPYC).", "the free atom in HSE06, in our DFT code (1 atoms): 70 s on 8 vCPUs (AMD EPYC).", "the free atom in DD-PBE0, in our DFT code (1 atoms): 130 s on 8 vCPUs (AMD EPYC).", "the guest's own crystal, relaxed in r²SCAN, in our DFT code (2 atoms): 16 s on 8 vCPUs (AMD EPYC).", "the guest's own crystal, relaxed in r²SCAN+rVV10, in our DFT code (2 atoms): 17 s on 8 vCPUs (AMD EPYC).", "the guest's own crystal, relaxed in PBEsol, in our DFT code (2 atoms): 9 s on 8 vCPUs (AMD EPYC)."]}